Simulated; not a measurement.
{"formula": "Zn2(AsO4)(OH)", "space_group": "P-1", "property": "vacancy", "of": {"defect": "As vacancy", "charge": 0}, "method": {"name": "r²SCAN supercell, relaxed in a fixed cell", "program": "dft", "known_error": "In 25 pure metals the vacancy's energy was 0.3 eV from the measured one on average and up to 1.1 eV off, and five vacancies other than O's in compounds with a gap were 0.2 to 1.1 eV too low; no alloy or metallic compound was checked, and of magnetic compounds only two oxides, whose O vacancies were 0.3 and 0.9 eV too high."}, "notes": ["Only the neutral defect was calculated, though in a crystal with a gap a charged one may cost less.", "The remaining notes are on the crystal's structure and ground state.", "The gap in r²SCAN is typically 20 to 30% too narrow, by our tests."], "values": {"formation_energy_with_its_atom_put_in_its_element_eV": null, "element_as": null, "change_of_net_moment_muB": null}, "structure": {"cell": {"a": 5.623, "b": 5.815, "c": 6.728, "alpha": 76.57, "beta": 75.97, "gamma": 87.93}, "sites": [["Zn", "2i", 0.0217, 0.2339, 0.3127], ["Zn", "2i", 0.3929, 0.7499, 0.9996], ["H", "2i", 0.4261, 0.4046, 0.3121], ["As", "2i", 0.1687, 0.2539, 0.7748], ["O", "2i", 0.045, 0.7523, 0.996], ["O", "2i", 0.0553, 0.1115, 0.6242], ["O", "2i", 0.2384, 0.5349, 0.6414], ["O", "2i", 0.3526, 0.3906, 0.1983], ["O", "2i", 0.4231, 0.1171, 0.8332]], "relaxed_in": "r²SCAN", "starting_structure": "a measured one from the Crystallography Open Database"}, "ground_state": {"method": "r²SCAN", "program": "dft", "energy_above_hull_meV_per_atom": 0, "magnetic_order": "none"}, "notes_on_the_results": {"notes": ["Its energy isn't settled. Of the 64 atoms over 5.0 Å away, it moves 1 by more than the 0.5 Å that is allowed. The largest such move is H's 0.62 Å, so the supercell may be too small for it, or the crystal unstable. In a supercell of 108 atoms that repeats every 10.4 Å, the calculation gave 8.55 eV for the vacancy, against black As (space group Cmce, not its usual form). The cell's net moment changed by 1.00 μB. A lone vacancy's energy in this crystal may be very different, so nothing here counts as a value. A learned potential (PET-OMat) gave DFT its first guess. Ten further starting structures for DFT had a new bond or two between the vacancy's anions, or one anion moved into the empty site. Those gave no clearly lower form."]}, "run_times": {"this_property": ["The learned potential PET-OMat, relaxations of a supercell with a vacancy (107 atoms, 1 defect position): 3.9 min on 16 vCPUs (AMD EPYC).", "r²SCAN relaxation in a fixed cell, 25 runs (8 k-points): from 57 s (108 atoms, 7 steps) to 3.5 min (107 atoms, spin-polarised, 16 steps) on 16 vCPUs (AMD EPYC), summing to 49 min.", "r²SCAN single point, 28 runs: from 12 s (18 atoms, 108 k-points) to 1.8 min (107 atoms, 18 k-points, spin-polarised) on 16 vCPUs (AMD EPYC), summing to 26 min.", "r²SCAN single point (18 atoms, 48 k-points): 12 s on 4 vCPUs (AMD EPYC).", "Together these used 21 vCPU-hours.", "Its runs, timed or not, include those on the perfect crystal, but not any shared ones behind its element's energy."]}}